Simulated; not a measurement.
{"formula": "YMn3Al4O12", "space_group": "Im-3", "property": "electronic permittivity and Born charges", "method": {"name": "HSE06 perturbation theory, with the ions held, on the structure from r²SCAN+U (U = 1.7 eV on Mn), in its magnetic order", "program": "dft", "known_error": "In our tests of HSE06 on 15 magnetic insulators, beside four in which it gave no value or didn't finish, the electronic permittivity was typically 6% from the measured one, and no crystal's mean error was much over 10%, except in two compounds of Eu, whose values were 20 and 51% too high."}, "notes": ["The indices and the reflectance, at normal incidence, hold well below the gap and above the vibrations, and the polarisability is by Clausius and Mossotti's relation.", "Tensors have x along a and y in the plane of a and b, and a Born tensor is that of the atom at its site's listed position, with a row for each direction of the field.", "The structure's stability wasn't tested in HSE06.", "The remaining notes are on the crystal's structure and ground state.", "In our tests on oxides, the gap in r²SCAN with a U missed measured ones by 0.5 eV on average, and was about as often too wide as too narrow.", "r²SCAN+U can choose the wrong magnetic order, or give one to a crystal that really has none."], "structure": {"cell": {"a": 7.174}, "sites": [["Y", "2a", 0, 0, 0], ["Mn", "6b", 0, 0.5, 0.5], ["Al", "8c", 0.25, 0.25, 0.25], ["O", "24g", 0, 0.181, 0.3021]], "relaxed_in": "r²SCAN+U (U = 1.7 eV on Mn)", "starting_structure": "a calculated one from the Open Quantum Materials Database"}, "values": {"electronic_permittivity": 4.31, "refractive_index": 2.08, "principal_refractive_indices": [2.076, 2.076, 2.076], "birefringence": 0.0, "reflectance_below_the_gap": 0.122, "electronic_polarisability_Å3_per_formula_unit": 23.1, "electronic_permittivity_tensor": [[4.31, 0, 0], [0, 4.31, 0], [0, 0, 4.31]], "born_charges_e": [{"site": "Y", "mean": 4.2}, {"site": "Mn", "mean": 3.34, "tensor": [[3.91, 0, 0], [0, 2.86, 0], [0, 0, 3.25]]}, {"site": "Al", "mean": 3.12, "tensor": [[3.12, -0.48, 0.31], [0.31, 3.12, -0.48], [-0.48, 0.31, 3.12]]}, {"site": "O", "mean": -2.23, "tensor": [[-2.25, 0, 0], [0, -2.07, 0.45], [0, 0.28, -2.36]]}]}, "ground_state": {"method": "r²SCAN+U", "program": "dft", "energy_above_hull_meV_per_atom": 3, "magnetic_order": "antiferromagnetic"}, "run_times": {"this_property": ["HSE06 single point (40 atoms, 3×3×3 k-mesh, spin-polarised): 2.6 min on 16 vCPUs (AMD EPYC).", "HSE06 DFPT permittivity and Born charges with their ground state (40 atoms, 3×3×3 k-mesh, spin-polarised): 6.3 min on 32 vCPUs (AMD EPYC).", "Together these used 4.1 vCPU-hours."]}}